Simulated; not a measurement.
{"film": "amorphous In–Ga–Zn oxide (In:Ga:Zn = 1:1:4)", "defect": "one added H", "method": "Plane-wave PAW DFT in VASP 6.6.1, with the potentials In_d, Ga_d_GW, Zn, O and H, at 450 eV, in a periodic amorphous cell of about 72 metal atoms, made self-consistent at the one k-point (¼, ¼, ¼). Each run begins with a rough one in PBEsol, which in a charged cell gives a BRMIX warning, as it starts from neutral atoms. Every run is a single point at a structure that r²SCAN relaxed in our DFT code, in a cell that a learned potential had quenched. A defect's structure is a minimum from a search about one site. It needn't be the lowest there, nor its charge the stable one. The cell has one defect for about 100 O, and a uniform background cancels any charge. Its O are matched to the perfect film's by the least movement, which also names any vacant site, and a distance from the defect is from the nearest of that site and its H. r²SCAN and LAK are meta-GGAs, and HSE06 is a screened hybrid. A shift is a core electron's binding energy, as XPS sees it, less its element's mean in the perfect cell. An initial-state shift has no hole, and is that of the depth of r²SCAN's 1s level, for the metals too. A shift with the hole comes from the cost in total energy of taking an electron from one atom's O 1s, In 3d, Ga 2p or Zn 2p shell and out of the cell, while the valence electrons relax, without spin, and the atoms and the other core electrons are held. That cost less the 1s level's depth is set against its mean over eight O, or two atoms of that metal, drawn at random from the perfect cell, and the difference is added to the initial-state shift. A defect's cell is aligned with the perfect one on the levels of the half of the atoms that lie furthest from the defect. The atoms described are any hydroxyl's O, the nearest metal to any H on metal and, where electrons are trapped, the nearby metal or pair of metals whose spheres gain most s electrons in r²SCAN. Beside an H, those must also match the metals that hold the electrons in our DFT code. If that leaves no O or no metal, the most changed one is added, which is that within 4 Å whose 1s level the defect moves most, up or down. In, Ga and Zn count as bonded to O within 2.65, 2.35 and 2.5 Å, and to H within 2.45, 2.2 and 2.25, and H to O within 1.3.", "film's_making": "The film is modelled by 6 cubic, periodic and stoichiometric cells of 156 atoms, with no surface and no hydrogen of their own. A learned potential cooled each from a melt, at 10 K/ps from 1,900 to 700 K, at no pressure. 2 more of this film's cells were dropped for beginning to crystallise. r²SCAN relaxed the cells to zero pressure, though a cube keeps a shear stress of about 1 GPa, and aged them: it put a vacancy (neutral, and +2) or a proton at each O, or a hydride beside each metal atom, relaxed, undid that and relaxed again, and kept any form that was over 0.04 eV lower with no O–O or metal–metal bond. A wider search can still find lower ones. A sputtered or ALD film isn't made so, and its structure may differ.", "known_errors": "An initial-state shift can have the wrong sign beside a defect: in our first 450 or so defects, r²SCAN's hole added 0.4 to 1.0 eV at a hydroxyl, and took 0.3 to 1.0 eV from a metal with trapped electrons, 0.2 ± 0.1 from a hydride's metal and 0.1 ± 0.2 from an O beside a vacancy. Beside a charged defect that was alone, with no free carriers, the shifts would be roughly 0.2 eV higher for each positive charge and lower for each negative one, which can be 100% of them, and that isn't added. The few drawn atoms leave the zero of the shifts with a hole unsure by about 0.04 eV, or 8% of a shift of 0.5 eV. In five defects' cells, a cutoff of 600 eV or four k-points moved r²SCAN's shifts by at most 0.01 eV, or 2% of their mean size. Between gases, such shifts were within about 5% of those of PySCF with all electrons, though each metal had only two or three gases. No larger cell was tried, and no second code has repeated a film.", "lab_check": "Against hydroxyls' measured O 1s shifts in eight crystalline hydroxides and oxyhydroxides, r²SCAN's were 14% (0.16 eV) off on average, mostly too small, which passes our bar of 25%. LAK's and HSE06's were 12% off. In amorphous InGaZnO₄, ZnGa₂O₄ and ZnAl₂O₄, seven separations of O 1s from a metal's line, less the same in that metal's own oxide, were 92% (0.23 eV) off in r²SCAN, which misses that bar, though the sources themselves scatter by 0.1 to 0.3 eV. The shifts of metal–metal bonds in GaSe and InSe had the right sign and were 33% too small, but are too few for a test. No shift at a vacancy or a hydride was checked.", "series": "XPS shifts: added H atoms in amorphous In–Ga–Zn oxide (In:Ga:Zn = 1:1:4)", "cell": {"name": "cell 1, site 131", "atoms_with_no_defect": "In12 Ga12 Zn48 O84", "side_Å": 12.49, "film's_density_g/cm³": 5.7}, "charge": "−1", "hydrogen_is": "a hydroxyl", "atoms_within_4_Å_of_the_defect_or_described_below,_by_their_numbers_in_this_cell,_xyz_in_Å": "H 156: 0.00 0.00 0.00; O 113: 0.24 -0.92 -0.27; O 131: -1.47 1.02 -0.27; Zn 33: -2.05 -0.77 -0.42; Zn 37: 2.33 -1.24 0.34; In 10: 0.97 -0.85 -2.37; Zn 70: -0.68 2.11 -1.62; O 106: 2.50 1.03 -0.64; Zn 55: 1.98 1.74 1.06; O 72: 2.05 -0.09 1.96; O 97: 0.58 1.15 -2.84; In 0: -0.56 -2.96 1.00; Zn 24: -2.58 1.62 1.16; O 88: -2.57 -1.73 1.20; O 144: 0.57 2.59 2.05; O 118: -0.52 -1.89 2.87; O 148: 2.45 -2.06 -1.46; Ga 14: 1.05 -0.96 3.23; O 116: -0.84 -1.81 -3.00; O 126: 0.66 3.44 -0.88; Zn 64: 2.01 2.37 -1.93; O 138: 1.70 -3.21 1.10; O 87: -2.22 1.00 2.99; Zn 57: -2.29 -0.95 2.97; Zn 63: -0.44 1.79 3.44; In 6: -0.81 -3.69 -1.79", "about_this_form": ["In r²SCAN this form's highest filled level lies over the conduction edge or within 0.3 eV of it, so in a larger cell the band may take its electrons.", "Its H is bonded as at charge +1, and metals nearby trap the two further electrons. Except in Ga-rich films with no In, such forms nearly always lie over their site's form at +1 in HSE06, even with the Fermi level at the conduction edge."], "atoms": [{"line": "O 1s of atom 113", "is": "a hydroxyl's O", "neighbours_(and_how_many_O_each_metal_has)": "Zn at 2.20 Å (6 O), In at 2.22 Å (5 O), Zn at 2.30 Å (4 O), In at 2.53 Å (5 O); H at 0.984 Å", "from_the_defect_Å": 0.98, "in_the_perfect_film": "Zn at 1.99 Å (4 O), In at 2.10 Å (5 O), In at 2.18 Å (5 O), In at 2.41 Å (6 O)", "moved_from_there_Å": 1.21, "initial-state_shift_in_r²SCAN_eV": 0.37, "of_which_the_change_from_the_perfect_film_eV": 0.31, "shift_with_the_hole_eV": {"r²SCAN": 0.66, "LAK": 0.76, "HSE06": 0.62}}, {"line": "In 3d of atom 6", "is": "a metal with a share of the trapped electrons", "neighbours": "O at 2.14, 2.17, 2.22 and 2.24 Å; nearest metal In at 2.90 Å", "from_the_defect_Å": 4.18, "in_the_perfect_film": "O at 2.06, 2.09, 2.18, 2.18 and 2.18 Å; nearest metal Zn at 3.04 Å", "moved_from_there_Å": 0.24, "s_electrons_gained_in_r²SCAN": 0.11, "initial-state_shift_in_r²SCAN_eV": 0.01, "of_which_the_change_from_the_perfect_film_eV": 0.11, "shift_with_the_hole_eV": {"r²SCAN": -0.66, "LAK": -0.7, "HSE06": -0.78}}, {"line": "In 3d of atom 0", "is": "a metal with a share of the trapped electrons", "neighbours": "O at 2.15, 2.17, 2.27, 2.36 and 2.53 Å; nearest metal In at 2.90 Å", "from_the_defect_Å": 3.18, "in_the_perfect_film": "O at 2.06, 2.08, 2.10, 2.22 and 2.38 Å; nearest metal Zn at 3.07 Å", "moved_from_there_Å": 0.3, "s_electrons_gained_in_r²SCAN": 0.09, "initial-state_shift_in_r²SCAN_eV": 0.13, "of_which_the_change_from_the_perfect_film_eV": -0.01, "shift_with_the_hole_eV": {"r²SCAN": -0.54, "LAK": -0.55, "HSE06": -0.67}}], "other_atoms_within_4_Å": {"columns": "the atom (and its neighbours), its distance from the defect in Å, its initial-state shift in r²SCAN, and the change in that from the perfect film, in eV", "rows": ["O 131 (Zn3, was Zn4) 1.81 -0.52 -0.81", "Zn 33 (4 O) 2.23 0.21 0.29", "Zn 37 (6 O, was 4 O) 2.66 -0.40 -0.50", "In 10 (5 O, was 6 O) 2.69 0.00 -0.27", "Zn 70 (4 O) 2.74 -0.10 -0.30", "O 106 (Zn4, was InZn3) 2.78 -0.38 -0.34", "Zn 55 (4 O) 2.84 0.21 0.11", "O 72 (GaZn3) 2.84 0.01 -0.33", "O 97 (InZn3) 3.12 0.17 0.09", "Zn 24 (4 O) 3.26 -0.42 -0.27", "O 88 (InZn3) 3.32 -0.06 0.10", "O 144 (InZn3) 3.35 -0.06 0.06", "O 118 (InGaZn2) 3.47 0.02 -0.09", "O 148 (In2Zn2) 3.52 -0.25 -0.05", "Ga 14 (4 O) 3.53 -0.16 -0.04", "O 116 (In3Zn) 3.60 -0.02 0.11", "O 126 (InZn3) 3.61 -0.30 -0.07", "Zn 64 (4 O) 3.66 -0.30 -0.20", "O 138 (InZn3) 3.79 -0.18 -0.28", "O 87 (Zn4) 3.86 0.00 0.03", "Zn 57 (4 O) 3.87 -0.04 0.03", "Zn 63 (4 O) 3.90 -0.24 -0.03"]}, "initial-state_shifts_in_r²SCAN_of_the_cell's_83_O_other_than_a_hydroxyl's": {"mean_change_from_the_perfect_film_of_the_12_within_4_Å_eV": -0.13, "greatest_eV": {"here": 0.71, "at_the_same_sites_in_the_perfect_film": 0.8}, "number_over_+0.8_eV": {"here": 0, "at_the_same_sites_in_the_perfect_film": 1}}, "rough_addition_to_the_shifts_beside_the_defect_if_it_were_alone,_with_no_background_or_free_carriers,_as_a_point_charge_in_the_film's_calculated_static_permittivity_eV": -0.22, "mean_seconds_for_one_hole_on_16_vCPUs,_with_the_last_two_starting_from_r²SCAN's_orbitals": {"the start in PBEsol": 249, "r²SCAN": 363, "LAK": 437, "HSE06": 2667}, "run_times": ["r²SCAN ground state, with core levels and field gradients, in VASP, 2 runs (156 to 157 atoms): 629 to 739 s each on 16 vCPUs (AMD EPYC).", "single points with a core hole in r²SCAN, then LAK, then HSE06, in VASP, 3 runs (157 atoms): 3,261 to 4,180 s each on 16 vCPUs (AMD EPYC).", "LAK ground state, with core levels and field gradients, in VASP (157 atoms): 567 s on 16 vCPUs (Intel Xeon).", "HSE06 ground state, with core levels and field gradients, in VASP (157 atoms): 3,546 s on 16 vCPUs (AMD EPYC)."]}